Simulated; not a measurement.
{"formula": "BiNi2SnO6", "space_group": "R3", "property": "magnetic ground state among collinear orders", "method": {"name": "r²SCAN+U (U = 2.4 eV on Ni)", "program": "dft", "known_error": "On oxides and halides with a U in our tests, it told rightly whether a magnet has a net moment or is an antiferromagnet in 158 of 184, missed measured ordered moments by 0.3 μB on average, and gave an order to 10 of 11 that really have none. Its competing phases and elements may have used any of our builds. Put on one zero, their energies agreed within 0.13 meV per atom in nine of ten, but about one magnetic run in fifty ended in another state."}, "notes": ["The moments are spins alone, and a site's is that within a sphere whose radius is about 0.4 of its atom's shortest bond.", "A label such as Ni1 counts that element's sites, in the structure's order.", "The values with spin–orbit coupling rest on a further run, with no atom moved and the spins started along c. All the others leave it out.", "In our tests on oxides of divalent Mn or Ni, the gap in r²SCAN with a U was mostly too narrow, by up to 1.8 eV."], "caution": "Some of these results are doubtful; see the notes after them.", "values": {"magnetic_order": "antiferromagnetic", "kind_of_order_is_decided_in_this_method": true, "net_moment_μB_per_formula_unit": 0.0, "site_moments_μB": {"Bi": [0.09, -0.09], "Ni1": [1.65, -1.65], "Ni2": [1.7, -1.7], "O1": [0.14, -0.14], "O2": [0.16, -0.16]}, "with_spin_orbit": {"sizes_of_spin_moments_μB": {"Ni": 1.68, "O": 0.15}}, "without_it_on_the_same_k_points": {"sizes_of_spin_moments_μB": {"Ni": 1.68, "O": 0.15}}, "list_of_orders": [{"order": "the ground state's order (spins opposed in none of the Ni1–Ni2 pairs at 3.85 Å and all at 3.93 Å)", "energy_meV_per_magnetic_atom": -40}, {"order": "spins opposed in all of the Ni1–Ni2 pairs at 3.85 Å and all at 3.93 Å", "energy_meV_per_magnetic_atom": -32}, {"order": "spins opposed in 1/3 of the Ni1–Ni2 pairs at 3.85 Å and 2/3 at 3.93 Å", "energy_meV_per_magnetic_atom": -26}, {"order": "spins opposed in 2/3 of the Ni1–Ni2 pairs at 3.85 Å and 2/3 at 3.93 Å", "energy_meV_per_magnetic_atom": -25}, {"order": "parallel spins", "energy_meV_per_magnetic_atom": 0}]}, "structure": {"cell": {"a": 5.344, "c": 14.21}, "sites": [["Bi", "3a", 0, 0, 0], ["Ni", "3a", 0, 0, 0.2099], ["Ni", "3a", 0, 0, 0.7147], ["Sn", "3a", 0, 0, 0.5077], ["O", "9b", 0.0272, 0.3552, 0.7819], ["O", "9b", 0.0644, 0.703, 0.2778]], "relaxed_in": "r²SCAN+U (U = 2.4 eV on Ni)", "starting_structure": "a calculated one from the Alexandria database"}, "ground_state": {"method": "r²SCAN+U", "program": "dft", "energy_above_hull_meV_per_atom": 66}, "notes_on_the_results": {"notes": ["By their coarse meshes of k-points, the list's energies can be several meV off.", "Spins are parallel out to 3.85 Å, and opposed in all of the Ni1–Ni2 pairs at 3.93 Å and in none of the Ni1–Ni1 pairs at 5.34 Å. The spins form (001) layers 2.4 Å apart, two up and two down. The pairs that O bridges at over 140° are Ni–O–Ni at 3.93 Å (142°), all opposed.", "This is the lowest state found from nine collinear starts. The list's distances and energies, per Ni, are from rougher runs with fewer k-points, on the structure relaxed from parallel spins. With the two compared states relaxed and with the full k-points, this state lies 42 meV per Ni below parallel spins. The list leaves out further states, from −14.6 up.", "The electrons with a U may settle in several states, and this is the lowest that a search found in this cell."]}}